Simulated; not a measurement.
{"formula": "Ag3PuBr8", "space_group": "R-3m", "property": "band gap", "method": {"name": "HSE06, without phonons or spin–orbit coupling", "program": "dft"}, "notes": ["HSE06 exaggerates a metal's splitting of the spins, and can make a half-metal of one that really has no such gap, or no moments.", "The calculation keeps the crystal's symmetry, so it could miss a gap that needs orbitals or charges to order, or atoms to pair.", "The remaining notes are on the crystal's structure and ground state.", "A partly filled 5f shell has several states in r²SCAN, and a calculation can end in one that is up to 0.1 eV per atom above the lowest, with another gap and another ranking of the magnetic orders.", "r²SCAN puts the filled 5f levels of plutonium too high and the empty ones too low, which can close a gap, and then makes its magnetic order unreliable.", "Without a U, r²SCAN+rVV10 can turn an insulating oxide or halide with moments into a metal.", "r²SCAN+rVV10 can give a metal moments that are too large, or that the real one lacks, and can choose the wrong order."], "caution": "Some of these results are doubtful; see the notes after them.", "values": {"band_gap_eV": 0.0, "gap_of_one_spin_eV": 3.12}, "structure": {"cell": {"a": 8.005, "c": 18.7}, "sites": [["Ag", "9d", 0.5, 0, 0.5], ["Pu", "3b", 0, 0, 0.5], ["Br", "6c", 0, 0, 0.2399], ["Br", "18h", 0.1603, 0.8397, 0.589]], "relaxed_in": "r²SCAN+rVV10", "starting_structure": "a calculated one from the Alexandria database"}, "ground_state": {"method": "r²SCAN+rVV10", "program": "dft", "energy_above_hull_meV_per_atom": 20, "band_gap_eV": 0.0, "band_gap_with_spin_orbit_eV": 0.0, "magnetic_order": "ferromagnetic"}, "notes_on_the_results": {"notes": ["It is a half-metal in HSE06: the minority spin has a gap of 3.12 eV, with the Fermi level about 0.2 eV above the gap's lower edge.", "In r²SCAN+rVV10 it is a half-metal too.", "The remaining notes are on the crystal's structure and ground state.", "The ground state's moments on plutonium are the spins alone, without the orbital moments that spin–orbit coupling brings. The real moments on plutonium, and their order, may be quite different, or they may vanish.", "A distortion to a lower symmetry strains the crystal by up to 1.0% and shifts atoms by up to 0.02 Å, which is averaged out in the structure that is given."], "on_the_method": {"known_error": "In our tests HSE06 and r²SCAN disagreed on which magnets are half-metals, as on Co₂MnSi and Co₂FeSi, and we have no test of one spin's gap against measurement."}}, "run_times": {"this_property": ["HSE06 single point with band energies (12 atoms, 48 k-points, bands at 12 k-points, spin-polarised): 33 min on 16 vCPUs (Intel Xeon).", "HSE06 single point with band energies, 2 runs (12 atoms, 48 k-points, bands at 12 k-points, spin-polarised): 16 to 38 min each on 32 vCPUs (Intel Xeon).", "PBEsol+U single point, 4 runs (12 atoms, 2×2×2 k-mesh, spin-polarised): 24 s to 2.2 min each on 4 vCPUs (Intel Xeon), summing to 4.0 min.", "PBEsol+U search for the lowest filling of the orbitals (12 atoms, 2×2×2 k-mesh, spin-polarised, light settings): 5.2 min on 4 vCPUs (Intel Xeon).", "HSE06 single point with band energies, with its SCF unconverged, 2 runs (12 atoms, 48 k-points, bands at 12 k-points, spin-polarised): 3.9 to 4.2 min each on 32 vCPUs (Intel Xeon).", "Together these used 43 vCPU-hours."]}}